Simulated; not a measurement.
{"formula": "Y6SbTe5", "space_group": "C2/m", "property": "Mössbauer parameters", "of": {"nucleus": "121Sb"}, "method": {"name": "r²SCAN+rVV10", "program": "dft", "known_error": "In our tests its isomer shifts missed 16 measured ones by 0.5 mm/s on average, and its quadrupole couplings missed 83 measured ones of various elements, three of them Sb's, by 10% in the median."}, "notes": ["The parameters are for atoms at rest. Velocities are for the γ ray of 37.13 keV. The coupling is eQVzz, for the ground level's tabulated quadrupole moment Q of −543 mb (Stone, IAEA, INDC(NDS)-0833, 2021).", "The isomer shift is against InSb, from the density at the nucleus by a straight line that is fitted to the measured shifts of 16 sites. In our tests that line put InSb itself at +0.47 mm/s, and not at zero. How well it ranks similar crystals hasn't been tested.", "Spin–orbit coupling is left out, which can move the gradients at and beside Sb and Te. In our tests it moved some heavy elements' by next to nothing, and Bi's in Bi₂Se₃ by over half."], "caution": "Some of these results are doubtful; see the notes after them.", "values": {"sites": {"Sb": {"isomer_shift_mm_per_s": 1.82, "quadrupole_coupling_mm_per_s": -0.24, "Vzz_1e21_V_per_m2": 0.55, "asymmetry": 0.63, "Vzz_axis": "towards a neighbouring Y"}}}, "structure": {"cell": {"a": 7.541, "b": 13.074, "c": 7.508, "beta": 109.6}, "sites": [["Y", "4i", 0.2436, 0, 0.754], ["Y", "8j", 0.2445, 0.1627, 0.2438], ["Sb", "2a", 0, 0, 0], ["Te", "2d", 0, 0.5, 0.5], ["Te", "4g", 0, 0.3337, 0], ["Te", "4h", 0, 0.1696, 0.5]], "relaxed_in": "r²SCAN+rVV10", "starting_structure": "a calculated one from the Alexandria database"}, "ground_state": {"method": "r²SCAN+rVV10", "program": "dft", "energy_above_hull_meV_per_atom": 17, "magnetic_order": "none"}, "notes_on_the_results": {"notes": ["At Sb, a coarser mesh of k-points changes the quadrupole coupling by 0.03 mm/s.", "By Löwdin's projections, Sb's valence shell holds 1.48 s and 3.98 p electrons, of which the p orbital along the axis of Vzz holds 1.33 electrons, and the two across it 1.33 each on average. These counts move charge from anions to cations, so they compare only between sites with like neighbours, and to about 0.03 electron. In our tests an imbalance of under 0.2 electron followed the gradient poorly. In a few test crystals an s electron was worth about −19 mm/s of shift, and a p electron +1."]}, "run_times": {"this_property": ["r²SCAN+rVV10 single point with electric field gradients, 2 runs (12 atoms): 19 s (294 k-points) and 29 s (576 k-points) on 16 vCPUs (AMD EPYC).", "r²SCAN+rVV10 single point (12 atoms, 294 k-points): 24 s on 16 vCPUs (AMD EPYC).", "Together these used 19 vCPU-minutes."]}}